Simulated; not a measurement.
{"formula": "AgInSbS4", "space_group": "Imma", "property": "surface energy and work function", "of": {"face": "(1 0 3)", "terminations": ["2 S (out of 3 S), with S at 0.25 Å beneath it as cut", "S (out of 3 S), with Sb at 0.75 Å beneath it as cut"]}, "method": {"name": "r²SCAN on a slab", "program": "dft", "known_error": "In our r²SCAN tests, work functions were 0.2 eV too low on average and up to 0.7 (37 faces of 16 crystals), and five elements' mean surface energies within 21% of measurement; compounds' are untested."}, "notes": ["The surface stress is rough: in our test on one face of a metal, it went from 0.8 to 1.9 N/m with the mesh and the thickness.", "The cut shares one plane's atoms unevenly between the two sides, and a face that ends in a whole plane can have very different values.", "The cut breaks 5.1 Sb–S (2.64 to 2.67 Å), 3.1 Ag–S (2.50 to 2.52 Å) and 3.1 In–S (2.68 Å) bonds per nm², for the two new faces together.", "The slab's two sides differ, so its energy and stress are their means, and any pair of numbers is in the order of the terminations.", "The slab is bare and stoichiometric. A learned potential (PET-OMat) chose its cut and starting positions, from which r²SCAN relaxed it, with its middle held. A reconstruction may have been missed, and no other thickness was tried.", "The values leave out spin–orbit coupling."], "caution": "Some of these results are doubtful; see the notes after them.", "structure": {"cell": {"a": 7.624, "b": 7.689, "c": 11.083}, "sites": [["Ag", "4e", 0, 0.25, 0.6189], ["In", "4a", 0, 0, 0], ["Sb", "4c", 0.25, 0.25, 0.25], ["S", "8h", 0, 0.0078, 0.2414], ["S", "8i", 0.233, 0.25, 0.0117]], "relaxed_in": "r²SCAN", "starting_structure": "a calculated one from the Alexandria database", "slab": {"atoms": 56, "thickness_A": 13.3, "surface_cell": {"a": 7.69, "b": 13.28, "gamma": 106.8}}}, "values": {"mean_surface_energy_J_per_m2": 0.26, "work_function_eV": [5.65, 5.39], "mean_tensile_surface_stress_averaged_over_directions_N_per_m": -0.2, "outer_atoms_move_out_from_slab_middle_A": [{"S": {"least": 0.05, "greatest": 0.24}}, {"S": -0.67}]}, "ground_state": {"method": "r²SCAN", "program": "dft", "energy_above_hull_meV_per_atom": 38, "magnetic_order": "none"}, "notes_on_the_results": {"notes": ["Relaxing forms new S–S bonds of 2.07 Å.", "It moves S atoms by up to 1.7 Å, so the values are of a face that has rearranged, and may no longer end as it was cut.", "The atoms of so soft a crystal can stay where the learned potential left them, with forces under the limit, so the outer atoms' moves are unsure.", "Another cut of this face gives 0.31 J/m².", "Another cut of this face gives 0.32 J/m², as the mean of its two sides."]}, "run_times": {"this_property": ["The learned potential PET-OMat, first guess at the structure, which DFT may not use (14 atoms): 8 s on 4 vCPUs (AMD EPYC).", "The learned potential PET-OMat, screening and relaxations of candidate slabs, 3 runs (at most 112 atoms): from 97 s (1 face) to 7.8 min (12 faces) on 16 vCPUs (Intel Xeon), summing to 11 min.", "r²SCAN relaxation in a fixed cell, 6 runs (cell with vacuum): from 34 s (28 atoms, 25 k-points, 6 steps) to 4.0 min (112 atoms, 9 k-points, 9 steps) on 16 vCPUs (AMD EPYC), summing to 14 min.", "r²SCAN single point, 12 runs: from 43 s (14 atoms, 800 k-points) to 3.7 min (112 atoms, 20 k-points, cell with vacuum) on 16 vCPUs (AMD EPYC), summing to 21 min.", "Together these used 12 vCPU-hours.", "These runs were for 6 cuts of its faces together."]}}